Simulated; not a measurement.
{"formula": "Y4N2S3", "space_group": "Pnnm", "property": "point defect", "of": {"defect": "C on N's site"}, "method": {"name": "HSE06 supercell at one k-point, with the atoms held where r²SCAN left them after a search in PBEsol, and corrected for its size", "program": "VASP 6.6.1, with our DFT code for the band gap and the permittivities, and pydefect 0.10.1 for the correction"}, "notes": ["Charges from +3 to −1 were calculated, in a supercell of 72 atoms whose images lie 10.1 Å apart. There, at one mean-value k-point, away from Γ, VASP relaxed 19 defect structures with PBEsol, and then, with r²SCAN, the best at each charge that the defect held. A relaxation stops, often at its first step in the second functional, once it is predicted to gain under 4 meV more in the first or 8 meV in the second, and that gain is counted. One that runs out of steps may have up to 50 meV left. The size correction (after Kumagai and Oba) uses a static permittivity of 14.9 to 16.5 by axis.", "Only the nearest neighbours are listed, so longer bonds may be left out.", "The remaining notes are on the crystal's structure and ground state.", "The gap in r²SCAN is typically 20 to 30% too narrow, by our tests."], "values": {"host_band_gap_eV": 2.13, "stable_charges": [3, 2, 1, -1], "transition_levels": [{"charges": "+3/+2", "above_valence_band_eV": 0.95, "below_conduction_band_eV": 1.18}, {"charges": "+2/+1", "above_valence_band_eV": 1.2, "below_conduction_band_eV": 0.92}, {"charges": "+1/-1", "above_valence_band_eV": 1.97, "below_conduction_band_eV": 0.16}]}, "structure": {"cell": {"a": 6.567, "b": 14.654, "c": 3.807}, "sites": [["Y", "4g", 0.213, 0.4366, 0], ["Y", "4g", 0.2849, 0.1552, 0], ["N", "4g", 0.1231, 0.5835, 0], ["S", "2a", 0, 0, 0], ["S", "4g", 0.2974, 0.7972, 0]], "relaxed_in": "r²SCAN", "starting_structure": "a calculated one from the Materials Project"}, "ground_state": {"method": "r²SCAN", "program": "our DFT code", "energy_above_hull_meV_per_atom": 42, "magnetic_order": "none"}, "notes_on_the_results": {"notes": ["VASP then ran HSE06 on five of the defect's structures and on the perfect cell, with the atoms held. Those are the states that were stable in r²SCAN or might become so, and the hybrid hasn't tested any other charge. The valence-band top is the perfect cell's highest level, moved by r²SCAN's step from its k-point to the true top, and the gap of 2.1 eV is HSE06's by our DFT code.", "As the Fermi level rises through the gap, the defect's charge goes from +3 to +2, then +1, then −1. (+3/+2) lies 0.95 eV above the valence-band top and 1.18 eV below the conduction-band bottom. (+2/+1) lies 1.20 eV above the valence-band top and 0.92 eV below the conduction-band bottom. (+1/−1) lies 1.97 eV above the valence-band top and 0.16 eV below the conduction-band bottom. It takes more than one electron at once (negative U), and there the charge 0 lies 0.11 eV higher by a hydrogen-like estimate.", "Counting from the valence-band top, the study from r²SCAN's energies, in the same gap, has (+3/+2) at 0.93 eV; (+2/+1) at 1.23 eV; (+1/−1) at 1.88 eV.", "At a charge of −1, it has 4 Y at 2.26 Å, where N had 4 Y at 2.23 to 2.26 Å. At a charge of +1, it has 1 N at 1.44 Å and 3 Y at 2.26 to 2.45 Å, where N had 4 Y at 2.23 to 2.26 Å (of which 1 Y is now 4.11 Å away), and lies 1.6 Å off the site. At a charge of +2, with one unpaired electron and 46% of the atoms' spin on one N and one C, it has 1 N at 1.36 Å and 2 Y at 2.30 Å, where N had 4 Y at 2.23 to 2.26 Å (of which 2 Y are now 2.47 to 3.89 Å away), and lies 1.4 Å off the site. At a charge of +3, it has 1 N at 1.31 Å and 2 Y at 2.34 Å, where N had 4 Y at 2.23 to 2.26 Å (of which 2 Y are now 2.77 to 2.81 Å away), and lies 0.7 Å off the site, and one N atom has moved 0.9 Å towards the defect's site.", "The remaining notes are on the crystal's structure and ground state.", "The crystal lies 42 meV per atom above another structure of this formula, one from the Materials Project in space group C2/m."], "on_the_method": {"known_error": "Only two deep acceptors' levels were checked, which were 0.06 and 0.13 eV deeper than measured."}}, "run_times": {"this_property": ["Our DFT code, r²SCAN single point (18 atoms, 24 k-points): 20 s on 4 vCPUs (Intel Xeon).", "Our DFT code, HSE06 single point with band energies (18 atoms, 40 k-points, bands at 3 k-points): 3.3 min on 16 vCPUs (Intel Xeon).", "Our DFT code, r²SCAN single point with band energies (18 atoms, 64 k-points, bands at 4 k-points): 29 s on 4 vCPUs (Intel Xeon).", "Our DFT code, r²SCAN DFPT Γ-point phonons, permittivity and Born charges with their ground state (18 atoms, 40 k-points, further k-points of its own for the field's response): 53 s on 16 vCPUs (Intel Xeon).", "pydefect, finite-size charge corrections, 24 runs: 1 to 3 s each on 4 vCPUs, summing to 49 s.", "Its runs, timed or not, include those on the perfect crystal, and the semilocal search for the defect's structures."]}}